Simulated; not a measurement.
{"formula": "Sr3Pt3In", "space_group": "C2/m", "property": "orbital make-up of the electronic states", "method": {"name": "r²SCAN, with Löwdin's projections of the states", "program": "our DFT code", "known_error": "In our tests on 61 crystals, our DFT code and VASP agreed within 0.05 eV on a centre and 1 point on a share nine times in ten, but another choice of orbitals often changes a share by 10 to 60% of itself, and typically moves a centre by 0.1 eV, or by 0.3 for an early metal's d and 0.7 for a metal's p."}, "notes": ["Our DFT code projects the states on free atoms' orbitals, made orthogonal by Löwdin's method, and our own script averages over energy, so counts and shares are approximate.", "A shell's centre is the mean energy of the middle 80% of its filled states, over all its element's atoms, and its marks are the means around their 10% and 90% points. Its count includes its share of the bonds, so a formally empty shell has one too.", "Energies are from the Fermi level, and states are counted down to −12 eV, or −17 for In 5s and In 5p. A shell may have gaps between its marks, so its centre is a mean and needn't be a level. Weight in a distant band can pull a mark far out, and the centre too.", "Densities of states are of both spins, and are converged to about 5%, except beside narrow peaks and in dips. Those at the Fermi level are averaged over about 0.1 eV, so beside a steep edge they take in its tail.", "The rest of the states lies in shells that aren't named, such as most elements' outer s, or in no orbital, as between the atoms. Most metals' empty p shells aren't projected on, so their neighbours' counts and shares take in part of that weight.", "The empty d shell of Sr is projected on for the shares, and not for the counts.", "The d shell of Sr is wide enough to take in part of the neighbours' states, so its weight at the Fermi level can be too high.", "These states are calculated without spin–orbit coupling, which would split In 5p and Pt 5d."], "values": {"filled_shells": {"Pt 5d": {"electrons_per_atom": 9.4, "centre_eV": -2.81, "lower_mark_eV": -3.9, "upper_mark_eV": -1.5}, "In 5s": {"electrons_per_atom": 1.5, "centre_eV": -5.64, "lower_mark_eV": -7.9, "upper_mark_eV": -1.0}, "In 5p": {"electrons_per_atom": 2.2, "centre_eV": -3.08, "lower_mark_eV": -5.5, "upper_mark_eV": -0.5}}, "states_at_the_fermi_level_per_eV_per_atom": 0.36, "mean_states_per_eV_per_atom_in_ranges_from_the_fermi_level": {"−1.5 to 0 eV": 0.48, "−0.3 to 0 eV": 0.31, "0 to 0.3 eV": 0.42, "0 to 1.5 eV": 0.54}, "shares_at_the_fermi_level_percent": {"Sr 4d": 31, "Pt 5d": 21, "In 5p": 19, "In 5s": 3, "the rest": 27}, "states_at_the_fermi_level_per_eV_per_atom_of_its_element": {"Sr 4d": 0.26, "Pt 5d": 0.18, "In 5s": 0.073, "In 5p": 0.48}}, "structure": {"cell": {"a": 11.695, "b": 4.436, "c": 15.128, "beta": 110.98}, "sites": [["Sr", "4i", 0.0124, 0, 0.3737], ["Sr", "4i", 0.1051, 0, 0.9258], ["Sr", "4i", 0.2377, 0, 0.2224], ["Pt", "4i", 0.3771, 0, 0.4591], ["Pt", "4i", 0.3925, 0, 0.9229], ["Pt", "4i", 0.4549, 0, 0.7651], ["In", "4i", 0.2655, 0, 0.5928]], "relaxed_in": "r²SCAN", "starting_structure": "a calculated one from the Alexandria database"}, "ground_state": {"method": "r²SCAN", "program": "our DFT code", "energy_above_hull_meV_per_atom": 53, "magnetic_order": "none"}, "notes_on_the_results": {"notes": ["Within 1.5 eV of the Fermi level the density of states, per eV and atom and averaged over about 0.1 eV, is highest (0.73) at −1.15 eV. Within 1.5 eV of the Fermi level it is lowest (0.28) at −0.30 eV."]}, "run_times": {"this_property": ["Our DFT code, r²SCAN single point with density of states, 2 runs (14 atoms, 9×9×9 k-mesh, 16×16×16 k-mesh for the density of states): 4.0 to 7.0 min each on 16 vCPUs (AMD EPYC).", "Of these, the runs added for the analysis of the shells (methods run: r²SCAN) used 64 vCPU-minutes.", "Of these, the runs added for the analysis of the Fermi level (methods run: r²SCAN) used 1.9 vCPU-hours.", "A calculation may also rest on runs that weren't added for it."]}}